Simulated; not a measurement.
{"formula": "Ba3Fe2IrO9", "space_group": "P6_3mc", "property": "magnetocrystalline anisotropy and orbital moments", "method": {"name": "r²SCAN with spin–orbit coupling, in the projected form, by second variation", "program": "dft", "known_error": "Our tests hardly cover such a crystal, and so don't give its error. r²SCAN has no unique form for spins that can tilt. On 60 random magnets with small cells, in the DFT code but with older PAW data and coarser k-meshes, the spin–orbit part in its multicollinear form, which we trust less, differed from the projected form's by a median of 21%, and had the other sign for 6. In the projected form, second variation came within 10% of self-consistent runs for 56 of the 58 of those that had both."}, "notes": ["With so heavy an element, second variation can be a third off a self-consistent result.", "With 4d and 5d ions we have set three insulators against measurements, whose sizes are uncertain by a factor of two or three. For SrRu₂O₆ and NaOsO₃ r²SCAN gave the measured easy axis, but a smaller size, by up to about five times, or fifteen with canting left out. For (NH₄)₂ReF₆, with rubidium standing in for its ammonium, it gave about twice the size that a powder's susceptibility suggests, and the other sign.", "The anisotropy is for 0 K, and includes the dipolar energy. We haven't tested the orbital moments against measurements.", "The remaining notes are on the crystal's structure and ground state.", "The magnetic orders were compared without spin–orbit coupling, which is strong on Ir, and can change which is lowest.", "r²SCAN+U can choose the wrong magnetic order, or give one to a crystal that really has none."], "caution": "The crystal's structure or ground state is in some doubt; see the notes after the results.", "values": {"anisotropy_constant_MJ_per_m3": 3.2, "anisotropy_energy_meV_per_magnetic_atom": 1.4, "easy_axis": "c", "direction_is_clear_of_the_known_error": null, "spin_magnetisation_T": 0.17, "orbital_moments_μB": {"spins along c": {"Fe1": 0.021, "Fe2": 0.015, "Ir": 0.002, "O1": 0.015, "O3": 0.006}, "spins along a": {"Fe1": 0.02, "Fe2": 0.016, "Ir": -0.008, "O1": 0.011, "O3": 0.014}}}, "structure": {"cell": {"a": 5.755, "c": 14.17}, "sites": [["Ba", "2a", 0, 0, 0], ["Ba", "2b", "1/3", "2/3", 0.1571], ["Ba", "2b", "1/3", "2/3", 0.8401], ["Fe", "2a", 0, 0, 0.2402], ["Fe", "2b", "1/3", "2/3", 0.605], ["Ir", "2b", "1/3", "2/3", 0.4084], ["O", "6c", 0.1714, 0.8286, 0.333], ["O", "6c", 0.1654, 0.8346, 0.6691], ["O", "6c", 0.4845, 0.5155, 0.4947]], "relaxed_in": "r²SCAN+U (U = 2.5 eV on Fe)", "starting_structure": "a guess, made by putting other elements into another crystal's structure, and relaxing or resizing it with learned potentials"}, "ground_state": {"method": "r²SCAN+U", "program": "dft", "energy_above_hull_meV_per_atom": 0, "magnetic_order": "ferrimagnetic"}, "notes_on_the_results": {"notes": ["In the calculated order, spins are opposed in all of the Fe2–Ir pairs at 2.79 Å and in all of the Fe1–Fe2 pairs at 3.84 Å. An element's sites are numbered as they come in the structure. The real crystal's pattern can be another.", "These values may be far off, even in sign, since it is an insulator whose Ir has a d orbital of the minority spin that is 55% full.", "Spin–orbit coupling is added to the collinear state by second variation. In r²SCAN the spin moments within atomic spheres are Fe1 3.73, Fe2 −3.58, Ir 1.12, O1 0.27, O3 0.09 μB. This calculation leaves out the U, so its moments and gap differ from the ground state's. The magnetic atoms are taken to be those of Fe1, Fe2 and Ir. Without spin–orbit coupling, and on a rough k-mesh, the gap is about 0.8 eV.", "The easy axis comes out as c. Spins at right angles to it, along a, cost 1.35 meV per magnetic atom more, so K = 3.20 MJ/m³.", "In meV per magnetic atom, the energy along a less that along c is made of +1.38 from spin–orbit coupling in second variation and −0.02 from the dipolar fields between the atoms (without a sample's shape). Half the change in each element's spin–orbit energy is Ba +0.04, Fe −0.02, Ir +1.55, O −0.01. That splits what two elements cause together equally between them, and would add up to the first part if second order were exact.", "Orbital moments are means over a site's atoms, projected on orthogonalised (Löwdin) atomic orbitals, in second variation, and positive where parallel to the atom's spin.", "The anisotropy field 2|K|/M would be 46.7 T and the hardness 11.65, but no field, magnetic hardness or energy product is given as a value where μ₀M is under 0.2 T.", "The dipolar part is summed over the spin density of the run without spin–orbit coupling. It leaves out each atom's field on itself, taking an atom to be all the points that lie nearest to it.", "In its projected form, r²SCAN sees the spin density only along the direction that is being tested, so a tilt of the spins away from that direction has no exchange field.", "The finest k-mesh has 400 points, with a smearing of 0.05 eV. The directions are compared by their free energies at that smearing. The PAW data and the cutoff, of 627 eV, are the defaults of the DFT code.", "The remaining notes are on the crystal's structure and ground state.", "The crystal has moments on Ir, which has no U, and in our tests on such compounds the gap in r²SCAN+U was typically a third of HSE06's."]}, "run_times": {"this_property": ["r²SCAN single point (30 atoms, 50 k-points, spin-polarised): 45 s on 8 vCPUs (Intel Xeon).", "NumPy and SciPy, dipolar sum over the spin density: 30 s on 8 vCPUs (Intel Xeon).", "r²SCAN single point with force-theorem magnetic anisotropy, continued from the converged state, 2 runs (30 atoms, 50 k-points, spin-polarised): 2.7 min and 6.9 min (400-point k-mesh for the non-self-consistent bands) on 8 vCPUs (Intel Xeon).", "Together these used 87 vCPU-minutes."]}}